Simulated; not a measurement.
{"formula": "KSr(BH4)3", "space_group": "Pna2_1", "property": "dielectric response", "method": {"name": "r²SCAN perturbation theory, at 0 K", "program": "dft", "known_error": "In our tests against measurements, in r²SCAN, electronic permittivities of main-group and closed-shell compounds were typically 4% too high (65 crystals), and static ones under 20 were 4% off (85, mostly measured at room temperature)."}, "notes": ["The indices and the reflectance, at normal incidence, hold well below the gap and above the vibrations, and the polarisability is by Clausius and Mossotti's relation. A single permittivity is a mean over directions, and the single index and the reflectance follow from the mean electronic permittivity. The principal indices are listed lowest first, and the birefringence is their spread.", "Tensors have x along a and y in the plane of a and b, and a Born tensor is that of the atom at its site's listed position, with a row for each direction of the field. An element's sites are numbered in the structure's order.", "The listed frequencies are harmonic, at Γ and transverse, with each degenerate set given once. Stability away from Γ wasn't calculated.", "The static permittivity is for a cell that keeps its shape, so it leaves out any part from a piezoelectric strain.", "The remaining notes are on the crystal's structure and ground state.", "The gap in r²SCAN is typically 20 to 30% too narrow, by our tests."], "caution": "Some of these results are doubtful; see the notes after them.", "structure": {"cell": {"a": 8.133, "b": 8.059, "c": 11.247}, "sites": [["K", "4a", 0.025, 0.0084, -0.0176], ["Sr", "4a", 0.0312, 0.4959, 0.2523], ["B", "4a", 0.0594, 0.3961, 0.5138], ["B", "4a", 0.1522, 0.8282, 0.7066], ["B", "4a", 0.2536, 0.7823, 0.3169], ["H", "4a", 0.0004, 0.7059, 0.0811], ["H", "4a", 0.0509, 0.5163, -0.0248], ["H", "4a", 0.0111, 0.8015, 0.6759], ["H", "4a", 0.2077, 0.7433, 0.2178], ["H", "4a", 0.1811, 0.7066, 0.395], ["H", "4a", 0.1525, 0.9516, 0.7691], ["H", "4a", 0.1329, 0.3231, 0.435], ["H", "4a", 0.1565, 0.483, 0.5687], ["H", "4a", 0.1005, 0.2495, 0.8249], ["H", "4a", 0.2312, 0.9313, 0.3293], ["H", "4a", 0.2627, 0.3525, 0.1186], ["H", "4a", 0.2904, 0.2116, 0.262]], "relaxed_in": "r²SCAN", "starting_structure": "a calculated one from the Materials Project"}, "values": {"static_permittivity": 6.83, "electronic_permittivity": 2.47, "ionic_permittivity": 4.36, "refractive_index": 1.57, "principal_refractive_indices": [1.569, 1.572, 1.575], "birefringence": 0.006, "reflectance_below_the_gap": 0.05, "electronic_polarisability_Å3_per_formula_unit": 14.5, "static_permittivity_tensor": [[7.1, 0, 0], [0, 6.8, 0], [0, 0, 6.59]], "electronic_permittivity_tensor": [[2.47, 0, 0], [0, 2.48, 0], [0, 0, 2.46]], "born_charges_e": [{"site": "K", "mean": 1.19, "tensor": [[1.18, -0.05, -0.08], [-0.04, 1.19, -0.03], [-0.06, -0.04, 1.19]]}, {"site": "Sr", "mean": 2.32, "tensor": [[2.32, -0.01, 0.07], [-0.12, 2.33, 0.09], [0.12, -0.08, 2.3]]}, {"site": "B1", "mean": 0.16, "tensor": [[0.16, 0.02, 0.07], [-0.01, 0.18, -0.03], [0.12, -0.04, 0.12]]}, {"site": "B2", "mean": 0.15, "tensor": [[0.07, 0.01, -0.05], [-0.04, 0.2, -0.01], [-0.03, 0.03, 0.17]]}, {"site": "B3", "mean": 0.21, "tensor": [[0.23, 0, 0.05], [0.02, 0.23, 0.1], [-0.01, 0.05, 0.18]]}, {"site": "H1", "mean": -0.34, "tensor": [[-0.19, -0.12, -0.11], [-0.1, -0.37, -0.12], [-0.12, -0.17, -0.45]]}, {"site": "H2", "mean": -0.32, "tensor": [[-0.31, 0.14, 0.08], [0.16, -0.26, -0.09], [0.11, -0.1, -0.38]]}, {"site": "H3", "mean": -0.32, "tensor": [[-0.51, -0.13, -0.12], [-0.16, -0.27, 0], [-0.12, 0.02, -0.19]]}, {"site": "H4", "mean": -0.35, "tensor": [[-0.29, -0.14, -0.17], [-0.14, -0.31, -0.18], [-0.1, -0.12, -0.44]]}, {"site": "H5", "mean": -0.33, "tensor": [[-0.34, -0.17, 0.13], [-0.17, -0.34, 0.12], [0.09, 0.1, -0.32]]}, {"site": "H6", "mean": -0.33, "tensor": [[-0.24, -0.09, -0.03], [-0.05, -0.44, -0.22], [0, -0.2, -0.33]]}, {"site": "H7", "mean": -0.31, "tensor": [[-0.2, 0.07, 0.09], [0.08, -0.23, -0.09], [0.13, -0.13, -0.49]]}, {"site": "H8", "mean": -0.34, "tensor": [[-0.34, -0.15, -0.09], [-0.14, -0.27, -0.11], [-0.12, -0.14, -0.41]]}, {"site": "H9", "mean": -0.36, "tensor": [[-0.64, -0.01, 0.02], [0.06, -0.28, 0.02], [0, 0.03, -0.16]]}, {"site": "H10", "mean": -0.36, "tensor": [[-0.27, -0.05, 0.02], [0, -0.65, -0.06], [0.04, -0.06, -0.16]]}, {"site": "H11", "mean": -0.33, "tensor": [[-0.38, 0.1, -0.18], [0.1, -0.22, 0.07], [-0.13, 0.05, -0.39]]}, {"site": "H12", "mean": -0.33, "tensor": [[-0.26, 0.02, 0.06], [-0.02, -0.49, 0.17], [0.08, 0.15, -0.25]]}], "infrared_active_frequencies_cm-1": [47, 48, 55, 58, 69, 71, 76, 80, 81, 89, 91, 91, 94, 100, 103, 112, 121, 128, 131, 134, 134, 143, 145, 148, 156, 161, 163, 166, 176, 179, 185, 190, 190, 200, 202, 206, 207, 217, 220, 230, 244, 246, 248, 253, 254, 269, 290, 294, 295, 297, 327, 332, 333, 340, 368, 371, 373, 436, 437, 438, 451, 452, 452, 465, 471, 471, 503, 503, 507, 1074, 1075, 1076, 1089, 1089, 1090, 1092, 1094, 1096, 1098, 1099, 1102, 1102, 1102, 1103, 1144, 1145, 1146, 1174, 1174, 1179, 1195, 1197, 1200, 1207, 1208, 1212, 1232, 1235, 1235, 1238, 1238, 1240, 1256, 1257, 1257, 1304, 1304, 1305, 1317, 1317, 1317, 1321, 1322, 1322, 2361, 2362, 2363, 2363, 2364, 2365, 2367, 2368, 2368, 2391, 2392, 2392, 2396, 2397, 2399, 2404, 2406, 2407, 2408, 2412, 2413, 2418, 2420, 2421, 2422, 2422, 2429, 2430, 2433, 2441, 2442, 2445, 2446, 2447, 2448, 2449], "permittivity_that_each_adds": [0.07, 0.15, 0.04, 0.0, 0.41, 0.09, 0.02, 0.07, 0.03, 0.0, 0.03, 0.38, 0.08, 0.0, 0.1, 0.17, 0.01, 0.31, 0.01, 0.01, 0.05, 0.16, 0.44, 0.31, 0.02, 0.09, 0.07, 0.0, 0.02, 0.0, 0.02, 0.07, 0.18, 0.16, 0.2, 0.0, 0.01, 0.03, 0.03, 0.0, 0.01, 0.02, 0.04, 0.0, 0.0, 0.09, 0.07, 0.09, 0.0, 0.0, 0.01, 0.01, 0.0, 0.01, 0.02, 0.0, 0.0, 0.0, 0.0, 0.0, 0.0, 0.0, 0.0, 0.0, 0.0, 0.0, 0.0, 0.0, 0.0, 0.0, 0.0, 0.0, 0.0, 0.0, 0.0, 0.0, 0.0, 0.0, 0.0, 0.0, 0.0, 0.0, 0.0, 0.0, 0.0, 0.0, 0.0, 0.0, 0.01, 0.0, 0.01, 0.0, 0.0, 0.0, 0.0, 0.0, 0.0, 0.0, 0.0, 0.0, 0.0, 0.0, 0.0, 0.0, 0.0, 0.0, 0.0, 0.0, 0.0, 0.0, 0.0, 0.0, 0.0, 0.0, 0.0, 0.0, 0.0, 0.0, 0.0, 0.0, 0.0, 0.0, 0.0, 0.01, 0.0, 0.01, 0.0, 0.01, 0.0, 0.0, 0.0, 0.0, 0.0, 0.0, 0.0, 0.0, 0.0, 0.0, 0.0, 0.01, 0.0, 0.0, 0.0, 0.0, 0.0, 0.0, 0.0, 0.0, 0.0, 0.0], "other_optical_frequencies_cm-1": [40, 59, 65, 74, 79, 86, 111, 135, 143, 157, 182, 192, 203, 220, 239, 264, 286, 326, 340, 366, 437, 450, 463, 507, 1076, 1090, 1097, 1099, 1104, 1145, 1180, 1195, 1212, 1232, 1240, 1256, 1304, 1318, 1321, 2360, 2364, 2367, 2394, 2396, 2403, 2415, 2426, 2436, 2443, 2444, 2446], "highest_polar_longitudinal_frequency_cm-1": 2451}, "ground_state": {"method": "r²SCAN", "program": "dft", "energy_above_hull_meV_per_atom": 0, "magnetic_order": "none"}, "notes_on_the_results": {"notes": ["Of the 4.36 that the ions add to the mean permittivity, 0.44 comes from the vibration at 145 cm⁻¹ (kinetic energy 52% B, 31% H and 15% Sr), 0.41 from that at 69 cm⁻¹ (60% K, 17% Sr, 13% H and 10% B) and 0.38 from that at 91 cm⁻¹ (67% K and 21% Sr). The lowest vibration that adds 0.1 or more is at 48 cm⁻¹ (60% K and 27% Sr), and adds 0.15. The polar vibrations' mean frequency, weighted by what each adds and taken over inverse squares, is 106 cm⁻¹. That leaves out those under 48 cm⁻¹, which together add only 0.07.", "The lowest optical vibration's kinetic energy is 43% K, 31% Sr, 15% B and 11% H, and the highest one's 91% H.", "The lowest vibration at Γ, at 40 cm⁻¹, is too near zero to tell whether the crystal would distort.", "The remaining notes are on the crystal's structure and ground state.", "The crystal's relaxation moved far from the starting structure."]}, "run_times": {"this_property": ["r²SCAN DFPT Γ-point phonons, permittivity and Born charges with their ground state (68 atoms, 18 k-points, further k-points of its own for the field's response): 3.0 min on 16 vCPUs (AMD EPYC)."]}}